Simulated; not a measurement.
{"formula": "Mg2TaPt3Sb3", "space_group": "Cc", "property": "electric field gradients and quadrupole couplings", "method": {"name": "r²SCAN", "program": "dft", "known_error": "In our tests on 74 crystals, 83 quadrupole couplings of various elements lay typically 10% from the measured ones, and within 25% four times in five, though small ones can be far off."}, "notes": ["The gradients are for atoms at rest. Vzz is the tensor's principal value of largest size. A coupling is the size of eQVzz/h, for the isotope's tabulated quadrupole moment Q (Stone, IAEA, INDC(NDS)-0833, 2021). A site's number counts its element's sites in the structure's order.", "Spin–orbit coupling is left out, which can move the gradients at and beside Ta, Pt and Sb. In our tests it moved some heavy elements' by next to nothing, and Bi's in Bi₂Se₃ by over half.", "The remaining notes are on the crystal's structure and ground state.", "The ground state's band edges weren't searched for again with spin–orbit coupling, so its gap with that may be too wide. The ground state's two gaps alone don't show whether spin–orbit coupling has inverted the bands."], "caution": "Some of these results are doubtful; see the notes after them.", "values": {"sites": {"Mg1": {"Vzz_1e21_V_per_m2": 0.39, "asymmetry": 0.12, "isotope": "25Mg", "quadrupole_coupling_size_MHz": 1.89, "highest_NQR_line_MHz": 0.564}, "Mg2": {"Vzz_1e21_V_per_m2": 0.3, "asymmetry": 0.39, "isotope": "25Mg", "quadrupole_coupling_size_MHz": 1.45, "highest_NQR_line_MHz": 0.423}, "Ta": {"Vzz_1e21_V_per_m2": -1.7, "asymmetry": 0.76, "isotope": "181Ta", "quadrupole_coupling_size_MHz": 130, "highest_NQR_line_MHz": 26.2}, "Pt1": {"Vzz_1e21_V_per_m2": null}, "Pt2": {"Vzz_1e21_V_per_m2": null}, "Pt3": {"Vzz_1e21_V_per_m2": null}, "Sb1": {"Vzz_1e21_V_per_m2": -5.71, "asymmetry": 0.97, "Vzz_axis": "at 54° to its shortest bond (to Pt)", "isotope": "121Sb", "quadrupole_coupling_size_MHz": 75.0, "highest_NQR_line_MHz": 19.9}, "Sb2": {"Vzz_1e21_V_per_m2": 1.99, "asymmetry": 0.95, "Vzz_axis": "at 68° to its shortest bond (to Pt)", "isotope": "121Sb", "quadrupole_coupling_size_MHz": 26.2, "highest_NQR_line_MHz": 6.97}, "Sb3": {"Vzz_1e21_V_per_m2": 6.94, "asymmetry": 0.65, "Vzz_axis": "at 13° to its shortest bond (to Pt)", "isotope": "121Sb", "quadrupole_coupling_size_MHz": 91.1, "highest_NQR_line_MHz": 25.5}}}, "structure": {"cell": {"a": 7.7, "b": 13.325, "c": 7.707, "beta": 109.57}, "sites": [["Mg", "4a", 0, 0.0834, 0], ["Mg", "4a", 0.0059, 0.2519, 0.5007], ["Ta", "4a", 0.0054, 0.4174, 0.0018], ["Pt", "4a", 0.3628, 0.416, 0.1215], ["Pt", "4a", 0.3855, 0.2409, 0.6226], ["Pt", "4a", 0.3906, 0.0744, 0.1376], ["Sb", "4a", 0.2429, 0.085, 0.7559], ["Sb", "4a", 0.2567, 0.2462, 0.2503], ["Sb", "4a", 0.2635, 0.4114, 0.7489]], "relaxed_in": "r²SCAN", "starting_structure": "a calculated one from the Open Quantum Materials Database"}, "ground_state": {"method": "r²SCAN", "program": "dft", "energy_above_hull_meV_per_atom": 0, "magnetic_order": "none"}, "notes_on_the_results": {"notes": ["In 10²¹ V/m², Vzz comes out as +7.57 (asymmetry 0.27) at Pt1, +6.97 (asymmetry 0.42) at Pt2 and +5.06 (asymmetry 0.72) at Pt3. That isn't given as a value, since it's what is left of large parts that cancel, on which our codes have disagreed.", "By Löwdin's projections, Sb1's p orbital along the axis of Vzz holds 1.35 electrons, and the two across it 1.28 each on average; Sb2's p orbital along the axis of Vzz holds 1.31 electrons, and the two across it 1.30 each on average; Sb3's p orbital along the axis of Vzz holds 1.26 electrons, and the two across it 1.33 each on average. These counts move charge from anions to cations, so they compare only between sites with like neighbours, and to about 0.03 electron. In our tests an imbalance of under 0.2 electron followed the gradient poorly.", "Where the asymmetry is near 1, Vzz's sign and axis say little.", "The remaining notes are on the crystal's structure and ground state.", "Without spin–orbit coupling, a narrow gap in r²SCAN of a compound of Sb, Te, Hg or Tl can be too wide as well as too narrow."]}, "run_times": {"this_property": ["r²SCAN single point with electric field gradients (18 atoms, 96 k-points): 19 s on 16 vCPUs (AMD EPYC).", "r²SCAN single point (18 atoms, 96 k-points): 29 s on 16 vCPUs (AMD EPYC).", "Together these used 13 vCPU-minutes."]}}